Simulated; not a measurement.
{"formula": "CaIn4SnS8", "space_group": "R3m", "property": "orbital make-up of the electronic states", "method": {"name": "r²SCAN+rVV10, with Löwdin's projections of the states", "program": "our DFT code", "known_error": "In our tests on 61 crystals, our DFT code and VASP agreed within 0.05 eV on a centre and 1 point on a share nine times in ten, but another choice of orbitals often changes a share by 10 to 60% of itself, and typically moves a centre by 0.1 eV, or by 0.3 for an early metal's d and 0.7 for a metal's p."}, "notes": ["Our DFT code projects the states on free atoms' orbitals, made orthogonal by Löwdin's method, and our own script averages over energy, so counts and shares are approximate.", "A shell's centre is the mean energy of the middle 80% of its filled states, over all its element's atoms, and its marks are the means around their 10% and 90% points. Its count includes its share of the bonds, so a formally empty shell has one too.", "Energies are from the Fermi level, and states are counted down to −17 eV. A shell may have gaps between its marks, so its centre is a mean and needn't be a level. Weight in a distant band can pull a mark far out, and the centre too.", "Densities of states are of both spins, and are converged to about 5%, except beside narrow peaks and in dips. Those at the Fermi level are averaged over about 0.1 eV, so beside a steep edge they take in its tail.", "The rest of the states lies in shells that aren't named, such as most elements' outer s, or in no orbital, as between the atoms. Most metals' empty p shells aren't projected on, so their neighbours' counts and shares take in part of that weight.", "The empty d shell of Ca is projected on for the shares, and not for the counts.", "The d shell of Ca is wide enough to take in part of the neighbours' states, so its weight at the Fermi level can be too high.", "These states are calculated without spin–orbit coupling, which would split In 5p and Sn 5p."], "values": {"filled_shells": {"In 5s": {"electrons_per_atom": 0.9, "centre_eV": -7.32, "lower_mark_eV": -13.9, "upper_mark_eV": -4.8}, "In 5p": {"electrons_per_atom": 1.5, "centre_eV": null, "lower_mark_eV": null, "upper_mark_eV": -3.1}, "Sn 5s": {"electrons_per_atom": 1.8, "centre_eV": -5.31, "lower_mark_eV": -9.4, "upper_mark_eV": -0.2}, "Sn 5p": {"electrons_per_atom": 1.7, "centre_eV": null, "lower_mark_eV": null, "upper_mark_eV": -2.8}, "S 3p": {"electrons_per_atom": 4.7, "centre_eV": -3.59, "lower_mark_eV": -6.3, "upper_mark_eV": -2.2}}, "states_at_the_fermi_level_per_eV_per_atom": 0.22, "mean_states_per_eV_per_atom_in_ranges_from_the_fermi_level": {"−1.5 to 0 eV": 0.095, "−0.3 to 0 eV": 0.27, "0 to 0.3 eV": 0.092, "0 to 1.5 eV": 0.23}, "shares_at_the_fermi_level_percent": {"S 3p": 54, "Sn 5s": 28, "In 5s": 6, "In 5p": 3, "Ca 3d": 2, "Sn 5p": 1, "the rest": 5}, "states_at_the_fermi_level_per_eV_per_atom_of_its_element": {"Ca 3d": 0.063, "In 5s": 0.05, "In 5p": 0.027, "Sn 5s": 0.88, "Sn 5p": 0.04, "S 3p": 0.21}}, "structure": {"cell": {"a": 7.86, "c": 19.383}, "sites": [["Ca", "3a", 0, 0, 0], ["In", "3a", 0, 0, 0.2425], ["In", "9b", 0.1698, 0.8302, 0.4569], ["Sn", "3a", 0, 0, 0.6286], ["S", "3a", 0, 0, 0.3799], ["S", "3a", 0, 0, 0.8626], ["S", "9b", 0.1537, 0.8463, 0.717], ["S", "9b", 0.1734, 0.8266, 0.1984]], "relaxed_in": "r²SCAN+rVV10", "starting_structure": "a calculated one from the Alexandria database"}, "ground_state": {"method": "r²SCAN+rVV10", "program": "our DFT code", "energy_above_hull_meV_per_atom": 105, "magnetic_order": "none"}, "notes_on_the_results": {"notes": ["Part of In 5p lies far down, among the s bands, which pull its lower mark down to −13.9 eV, and can pull its centre too, which comes out at −7.16 eV, so neither is given as a value.", "Part of Sn 5p lies far down, among the s bands, which pull its lower mark down to −13.6 eV, and can pull its centre too, which comes out at −5.37 eV, so neither is given as a value.", "Within 1.5 eV of the Fermi level the density of states, per eV and atom and averaged over about 0.1 eV, is highest (0.48) at the upper end of that range. Unaveraged, it is under 0.002, as in a gap or a very light band, from about −1.97 to −1.42 eV.", "The remaining notes are on the crystal's structure and ground state.", "The ground state's Fermi level lies about 1.6 eV above a gap of about 0.4 eV, with 2 electrons between them for every 14 atoms."]}, "run_times": {"this_property": ["Our DFT code, r²SCAN+rVV10 single point with density of states, 2 runs (14 atoms, 6×6×6 k-mesh, 10×10×10 k-mesh for the density of states): 55 to 80 s each on 16 vCPUs (AMD EPYC).", "Of these, the runs added for the analysis of the shells (methods run: r²SCAN+rVV10) used 21 vCPU-minutes.", "Of these, the runs added for the analysis of the Fermi level (methods run: r²SCAN+rVV10) used 15 vCPU-minutes.", "A calculation may also rest on runs that weren't added for it."]}}